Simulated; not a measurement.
{"material": "amorphous SiO₂/largely crystalline HfO₂ with an oxide layer of 50% Ga and 50% Sc", "family": "dipole layers between amorphous silica and largely crystalline hafnia", "design": {"dopant": "Ga", "codopant": "Sc", "share": 50}, "added_cations_1e14_per_cm2": {"Ga": 3.63, "Sc": 3.63}, "method": "Learned potentials made this structure. NEP89 quenched the two films, and PET-MAD relaxed them, and then, with every mass set to 25 u, melted the middle of the stack at 5000 K, held it at 3200 K for 4.5 ps, cooled it to 1400 K in 9 ps and then to 100 K, and relaxed it. r²SCAN at 500 eV (PAW, Γ point, dipole correction) then relaxed it for up to 12 steps, towards 0.12 eV/Å. Atoms tagged 0 stayed where the potentials put them, and those tagged 2 moved as one body. The undoped stacks' and crystalline oxides' values were calculated beforehand in the DFT code, with the same PAW files. A threshold shift is the vacuum step of a blank, which is the same stack with a layer of HfO₂, less this stack's.", "check_against_measurements": "This method missed its check: for six elements, differences between mean shifts were 0.32 V off, where 0.25 was allowed and predicting no change gives 0.44. That supports a large change's direction, and not its size. The other quantities are unchecked. No measured shift was compared for Ga. Measured with Sc alone, in other stacks: −0.05 V for a whole film of its oxide, with fixed charge taken out (Adachi et al., ECS Transactions 11(4), 157, 2007).", "limits": "There is no silicon channel, gate metal or fixed charge, and the layer was put at the interface by hand. The potentials have no explicit long-range electrostatics. PET-MAD's energies favour large dipoles more than r²SCAN's do, so it probably exaggerates differences between layers. The slab's free faces can set its gap. The melt's height is fixed by an assumed volume for each oxide, which the added thickness mostly repeats.", "note": "This is one small glass. Its step scatters from glass to glass by 0.6 to 1.2 V, depending on the layer, so only the mean of many is a prediction. A state's shares are as the DFT code divides it among the atoms, and another division would give other shares.", "zero_of_the_shifts": "The blank only adds HfO₂ to HfO₂, which should shift nothing, yet its vacuum step lies 0.26 ± 0.05 V from that of the stack with no layer, for an unknown cause. So the zero of these shifts is unsure by about that much, and those from the blank were mostly more negative than the measured ones. This layer's mean shift is negative from the blank and positive from the stack with no layer, so the calculation doesn't show which way it moves a threshold.", "threshold_shift_of_all_cells_V": {"mean": -0.052, "standard_error": 0.061, "cells": 126, "mean_from_the_stack_with_no_layer": 0.207}, "r2SCAN": {"vacuum_step_hafnia_less_silica_eV": -1.594, "slab_gap_eV": 3.833, "highest_filled_state_shares": {"Si": 0.03, "O": 0.94, "Hf": 0.0, "Sc": 0.03, "Ga": 0.0}, "lowest_empty_state_shares": {"Si": 0.03, "O": 0.53, "Hf": 0.18, "Sc": 0.07, "Ga": 0.19}, "threshold_shift_V": -0.548, "largest_force_left_eV_per_angstrom": 0.153, "dopants": {"Ga": {"effective_coordination_number": 4.09, "oxygen_bond_angstrom": 1.9, "share_of_its_oxygens_on_Si": 0.33, "share_of_its_oxygens_on_Hf": 0.6}, "Sc": {"effective_coordination_number": 4.15, "oxygen_bond_angstrom": 2.041, "share_of_its_oxygens_on_Si": 0.62, "share_of_its_oxygens_on_Hf": 0.31}}, "Si_O_Si_bridges": 38, "oxygens_on_one_Si": 20, "O_O_bonds": 0}, "structure_from_the_learned_potentials": {"cell_angstrom": [10.5, 10.5, 29.0], "elements": "Si Si O O O Si O Si Si O O Si O O Si O O O O O O Si O O Si Si Si Si O O O Si O O O O Si O Si O O O O O Si O O O Si O O Si O Si O O Si O O O Si O Si O O O O O Si O Si O Hf O Hf O O O O O O O O O Hf Hf Hf Hf O O O O O O O Hf Hf Hf O O O O O Hf Hf O O O O Hf O Hf O O O Hf O Hf Hf O Hf O O Hf O O O O Hf Hf Hf O Hf O O O O O Hf O Hf O O O O O O Sc Ga Ga O Sc Sc Ga O O O O Sc O Ga O O O", "tags": "11010011101110000100101101000010011000100000001101111100010111110011101111111111112121212122211211222122222122221212212212121221212111212111122211111111111111111111", "positions_angstrom": [[9.8, 7.1, 12.656], [5.779, 7.574, 9.761], [6.332, 1.3, 5.48], [5.665, 3.016, 10.43], [5.314, 8.679, 8.687], [4.929, 1.329, 6.333], [2.909, 3.185, 10.596], [7.166, 3.753, 10.628], [3.083, 0.264, 11.411], [9.841, 3.925, 7.207], [4.128, 10.285, 10.238], [5.91, 8.342, 14.994], [2.812, 9.665, 12.542], [1.359, 10.039, 5.726], [8.41, 9.022, 7.674], [3.289, 8.158, 5.907], [5.456, 6.79, 6.703], [6.82, 5.092, 11.472], [3.045, 9.826, 7.919], [9.927, 9.384, 7.245], [4.592, 6.565, 10.315], [8.284, 3.799, 7.668], [0.402, 2.846, 11.78], [9.671, 0.106, 15.979], [10.483, 0.13, 6.372], [9.656, 8.95, 18.661], [7.74, 1.018, 6.254], [6.879, 6.454, 7.398], [4.402, 2.863, 6.414], [0.426, 1.409, 7.242], [3.895, 2.444, 17.527], [3.821, 6.833, 6.686], [3.861, 0.31, 5.643], [2.556, 5.332, 19.302], [5.775, 7.223, 16.183], [8.003, 7.577, 7.069], [0.567, 2.962, 7.633], [3.082, 6.84, 8.164], [1.381, 2.48, 10.586], [7.867, 2.301, 7.241], [8.279, 9.181, 9.266], [9.19, 0.723, 5.5], [6.716, 6.516, 9.017], [3.444, 5.372, 6.059], [4.472, 10.071, 8.693], [1.948, 3.514, 7.059], [5.432, 7.614, 13.644], [3.914, 1.488, 12.084], [2.856, 9.693, 6.289], [9.4, 5.575, 12.993], [8.118, 2.735, 11.526], [3.418, 5.806, 9.37], [6.481, 8.309, 11.004], [5.743, 5.596, 16.479], [8.104, 3.951, 9.26], [0.556, 2.949, 9.251], [3.469, 4.04, 7.009], [0.843, 7.091, 12.101], [7.447, 10.14, 7.036], [7.85, 0.015, 11.665], [4.325, 2.89, 11.383], [4.533, 3.997, 12.629], [1.986, 5.966, 12.054], [8.961, 7.983, 11.544], [3.98, 4.497, 8.514], [5.157, 0.792, 7.867], [3.349, 6.603, 12.672], [1.757, 0.875, 10.671], [7.686, 1.46, 12.495], [7.414, 4.981, 6.973], [7.964, 9.062, 10.893], [9.804, 8.133, 13.93], [7.442, 6.254, 19.484], [8.289, 8.537, 17.827], [7.688, 1.644, 19.287], [7.192, 5.502, 17.355], [4.662, 0.118, 17.759], [2.378, 7.771, 19.854], [9.584, 7.926, 19.926], [0.458, 8.291, 17.884], [6.107, 0.098, 19.776], [9.528, 2.483, 19.909], [2.488, 9.57, 23.512], [6.195, 7.892, 19.707], [2.485, 2.886, 21.986], [8.158, 1.711, 15.962], [5.985, 8.135, 21.992], [6.21, 9.383, 18.285], [4.236, 6.731, 21.506], [5.967, 2.613, 19.771], [9.487, 9.566, 23.517], [7.735, 9.253, 21.699], [2.485, 1.51, 23.459], [1.024, 2.43, 17.584], [5.757, 4.771, 15.062], [4.238, 0.22, 23.084], [0.775, 1.484, 19.401], [9.239, 8.538, 15.706], [2.486, 6.76, 23.461], [0.736, 9.253, 21.696], [0.739, 6.732, 21.505], [3.768, 2.47, 14.715], [0.736, 4.003, 21.694], [5.986, 2.886, 21.986], [7.737, 0.219, 23.085], [2.483, 4.318, 23.513], [7.734, 6.733, 21.506], [2.416, 0.173, 19.195], [4.235, 1.482, 21.502], [7.736, 5.47, 23.085], [0.738, 1.481, 21.501], [9.486, 2.886, 21.986], [9.694, 6.483, 16.038], [5.987, 4.314, 23.515], [9.281, 5.452, 19.123], [4.235, 5.47, 23.087], [7.737, 1.482, 21.502], [4.356, 0.973, 15.961], [0.737, 5.469, 23.084], [9.486, 6.756, 23.459], [9.138, 4.728, 17.137], [4.236, 4.004, 21.698], [7.385, 0.498, 17.585], [9.486, 8.136, 21.99], [9.186, 3.506, 15.518], [4.239, 9.256, 21.695], [9.486, 1.506, 23.455], [2.019, 7.604, 15.249], [2.487, 8.136, 21.989], [4.294, 1.448, 19.35], [0.737, 0.22, 23.082], [5.802, 5.373, 19.792], [4.185, 6.565, 19.341], [4.797, 9.544, 15.161], [5.985, 9.564, 23.52], [9.816, 0.003, 19.054], [9.487, 4.316, 23.513], [2.528, 2.679, 19.8], [2.57, 3.972, 17.761], [0.768, 5.338, 17.614], [0.787, 6.587, 19.337], [5.987, 1.504, 23.453], [7.737, 4.004, 21.696], [5.983, 6.755, 23.461], [7.395, 8.932, 15.15], [2.469, 0.007, 16.31], [0.955, 2.426, 14.443], [0.881, 1.189, 15.92], [1.127, 6.207, 15.904], [2.846, 9.449, 17.897], [4.446, 5.348, 17.473], [3.246, 8.29, 13.848], [5.34, 5.944, 12.45], [2.364, 3.587, 14.265], [2.235, 5.652, 10.451], [6.208, 1.849, 12.986], [6.185, 1.896, 15.603], [8.221, 2.883, 17.702], [9.924, 3.552, 13.274], [2.254, 4.641, 15.799], [5.5, 3.089, 14.173], [4.212, 8.227, 18.105], [8.641, 1.642, 13.807], [1.598, 4.74, 13.056]]}, "structure_after_r2SCAN": {"cell_angstrom": [10.5, 10.5, 29.0], "elements": "Si Si O O O Si O Si Si O O Si O O Si O O O O O O Si O O Si Si Si Si O O O Si O O O O Si O Si O O O O O Si O O O Si O O Si O Si O O Si O O O Si O Si O O O O O Si O Si O Hf O Hf O O O O O O O O O Hf Hf Hf Hf O O O O O O O Hf Hf Hf O O O O O Hf Hf O O O O Hf O Hf O O O Hf O Hf Hf O Hf O O Hf O O O O Hf Hf Hf O Hf O O O O O Hf O Hf O O O O O O Sc Ga Ga O Sc Sc Ga O O O O Sc O Ga O O O", "tags": "11010011101110000100101101000010011000100000001101111100010111110011101111111111112121212122211211222122222122221212212212121221212111212111122211111111111111111111", "positions_angstrom": [[9.979, 7.117, 12.483], [5.799, 7.588, 9.757], [6.332, 1.3, 5.48], [5.679, 2.992, 10.414], [5.314, 8.679, 8.687], [4.929, 1.329, 6.333], [2.965, 3.067, 10.46], [7.213, 3.649, 10.608], [3.118, 0.263, 11.421], [9.841, 3.925, 7.207], [4.15, 10.307, 10.236], [6.361, 8.297, 14.828], [2.933, 9.658, 12.56], [1.359, 10.039, 5.726], [8.41, 9.022, 7.674], [3.289, 8.158, 5.907], [5.456, 6.79, 6.703], [6.895, 4.942, 11.534], [3.045, 9.826, 7.919], [9.927, 9.384, 7.245], [4.641, 6.555, 10.3], [8.284, 3.799, 7.668], [0.524, 2.929, 11.74], [10.228, 0.086, 15.732], [10.483, 0.13, 6.372], [10.332, 8.88, 18.46], [7.74, 1.018, 6.254], [6.879, 6.454, 7.398], [4.402, 2.863, 6.414], [0.426, 1.409, 7.242], [4.454, 2.382, 17.396], [3.821, 6.833, 6.686], [3.861, 0.31, 5.643], [3.138, 5.229, 19.042], [6.346, 7.193, 16.036], [8.003, 7.577, 7.069], [0.567, 2.962, 7.633], [3.082, 6.84, 8.164], [1.422, 2.444, 10.538], [7.867, 2.301, 7.241], [8.279, 9.181, 9.266], [9.19, 0.723, 5.5], [6.716, 6.516, 9.017], [3.444, 5.372, 6.059], [4.472, 10.071, 8.693], [1.948, 3.514, 7.059], [5.76, 7.522, 13.556], [3.954, 1.489, 12.102], [2.856, 9.693, 6.289], [9.585, 5.624, 12.912], [8.193, 2.554, 11.316], [3.474, 5.809, 9.354], [6.51, 8.306, 10.999], [6.314, 5.569, 16.283], [8.104, 3.951, 9.26], [0.556, 2.949, 9.251], [3.469, 4.04, 7.009], [0.968, 7.128, 11.826], [7.447, 10.14, 7.036], [7.95, -0.076, 11.698], [4.331, 2.857, 11.325], [4.398, 3.998, 12.57], [2.132, 6.053, 12.008], [8.998, 7.907, 11.452], [3.98, 4.497, 8.514], [5.157, 0.792, 7.867], [3.497, 6.685, 12.633], [1.756, 0.834, 10.715], [7.865, 1.41, 12.425], [7.414, 4.981, 6.973], [8.005, 9.02, 10.875], [10.157, 8.181, 13.703], [8.0, 6.101, 19.289], [8.989, 8.466, 17.596], [8.313, 1.532, 19.088], [7.763, 5.426, 17.123], [5.308, 0.078, 17.581], [2.983, 7.635, 19.671], [10.227, 7.831, 19.698], [1.239, 8.301, 17.763], [6.757, -0.064, 19.604], [10.143, 2.391, 19.701], [3.102, 9.431, 23.296], [6.77, 7.738, 19.431], [3.099, 2.747, 21.771], [8.67, 1.634, 15.801], [6.599, 7.996, 21.776], [6.795, 9.314, 18.074], [4.85, 6.592, 21.29], [6.577, 2.468, 19.57], [10.101, 9.427, 23.301], [8.349, 9.114, 21.484], [3.099, 1.371, 23.243], [1.625, 2.394, 17.345], [6.234, 4.765, 14.849], [4.852, 0.081, 22.868], [1.407, 1.431, 19.173], [9.712, 8.559, 15.499], [3.1, 6.621, 23.246], [1.35, 9.114, 21.481], [1.353, 6.593, 21.29], [4.219, 2.465, 14.727], [1.35, 3.864, 21.478], [6.6, 2.748, 21.771], [8.351, 0.08, 22.869], [3.097, 4.179, 23.297], [8.348, 6.594, 21.29], [2.986, 0.072, 18.956], [4.849, 1.343, 21.287], [8.35, 5.331, 22.87], [1.352, 1.342, 21.285], [10.1, 2.746, 21.77], [10.25, 6.473, 15.842], [6.601, 4.175, 23.3], [9.868, 5.348, 18.936], [4.849, 5.331, 22.872], [8.351, 1.342, 21.286], [4.82, 0.886, 15.851], [1.351, 5.33, 22.869], [10.1, 6.618, 23.244], [9.72, 4.663, 16.96], [4.85, 3.865, 21.483], [8.014, 0.39, 17.393], [10.1, 7.996, 21.775], [9.75, 3.439, 15.348], [4.853, 9.117, 21.48], [10.1, 1.366, 23.239], [2.483, 7.678, 15.247], [3.101, 7.997, 21.774], [4.868, 1.344, 19.148], [1.351, 0.081, 22.867], [6.368, 5.229, 19.569], [4.774, 6.493, 19.107], [5.255, 9.497, 14.985], [6.599, 9.425, 23.305], [10.44, -0.068, 18.848], [10.101, 4.177, 23.298], [3.124, 2.557, 19.634], [3.169, 3.937, 17.451], [1.315, 5.256, 17.386], [1.39, 6.439, 19.146], [6.601, 1.365, 23.238], [8.351, 3.865, 21.481], [6.597, 6.616, 23.246], [7.835, 8.927, 14.982], [2.963, -0.047, 16.161], [1.52, 2.479, 14.22], [1.437, 1.203, 15.648], [1.641, 6.163, 15.668], [3.132, 9.202, 17.707], [5.03, 5.291, 17.26], [3.638, 8.358, 13.82], [5.447, 5.868, 12.429], [2.925, 3.64, 13.961], [2.368, 5.547, 10.472], [6.382, 1.844, 12.925], [6.685, 1.844, 15.57], [8.796, 2.822, 17.532], [10.366, 3.75, 13.305], [2.863, 4.689, 15.543], [5.958, 3.014, 14.245], [4.7, 8.183, 17.894], [8.854, 1.594, 13.699], [1.731, 4.912, 13.112]]}, "run_times": ["melt and quench of 2 cells with the learned potential PET-MAD, 64 runs (164 atoms): 2,582 to 6,351 s each on 4 vCPUs (AMD EPYC, Intel Xeon).", "r²SCAN relaxation, 127 runs (164 atoms): 113 to 1,102 s each on 16 vCPUs (AMD EPYC, Intel Xeon).", "HSE06 single point, 4 runs (164 atoms): 692 to 893 s each on 16 vCPUs (AMD EPYC, Intel Xeon)."]}